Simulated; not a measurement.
{"formula": "LaYGaSn", "space_group": "Amm2", "property": "magnetic ordering temperature, exchange couplings and magnons", "method": {"name": "r²SCAN linear response, with a classical Monte Carlo", "program": "The DFT code and UppASD 6.0.2"}, "notes": ["The spins are turned slightly, with all the electrons free to relax, and the energy is mapped on E = −Σ J e·e over pairs of unit vectors, so a positive J favours parallel spins.", "The Curie–Weiss temperature is much rougher than an ordering temperature, and can have the wrong sign where couplings compete.", "A coupling's neighbours are the number of such pairs that an atom of its first site has, on average.", "The values leave out spin–orbit coupling."], "caution": "Some of these results are doubtful; see the notes after them.", "values": {"neel_temperature_K": 83, "mean_field_temperature_K": 115, "curie_weiss_temperature_K": 100, "model_keeps_the_order": true, "magnon_bandwidth_meV": 220, "mean_spins_with_what_they_induce_μB": {"La": 0.27, "Y": 0.41}, "chief_couplings": [{"pair": "La–Y", "distance_Å": 3.88, "neighbours": 2, "spins": "opposed", "J_meV": 1.05}, {"pair": "La–Y", "distance_Å": 4.02, "neighbours": 4, "spins": "parallel", "J_meV": 4.06}, {"pair": "La–Y", "distance_Å": 7.21, "neighbours": 4, "spins": "parallel", "J_meV": 0.6}, {"pair": "Y–Y", "distance_Å": 4.24, "neighbours": 2, "spins": "parallel", "J_meV": 5.08}, {"pair": "Y–Y", "distance_Å": 4.58, "neighbours": 2, "spins": "parallel", "J_meV": 0.79}, {"pair": "La–La", "distance_Å": 4.58, "neighbours": 2, "spins": "parallel", "J_meV": 1.04}]}, "structure": {"cell": {"a": 4.236, "b": 4.585, "c": 11.562}, "sites": [["La", "2a", 0, 0, 0], ["Y", "2b", 0.5, 0, 0.2813], ["Ga", "2b", 0.5, 0, 0.5609], ["Sn", "2a", 0, 0, 0.7168]], "relaxed_in": "r²SCAN", "starting_structure": "a calculated one from the Alexandria database"}, "ground_state": {"method": "r²SCAN", "program": "dft", "energy_above_hull_meV_per_atom": 69, "magnetic_order": "antiferromagnetic", "kind_of_order_is_decided_in_this_method": false}, "notes_on_the_results": {"notes": ["No d or f shell in it has a moment of over 0.25 μB, so the model takes the atoms with the largest moments for its spins. Such moments needn't act as rigid spins, so its temperatures may be far off.", "In this calculation it is a metal.", "All of one atom's couplings add up to: La +21.4, Y +35.2 meV. In such a sum each counts as positive where it favours this order. The model fades them out between 12 and 24 Å, and each sum is of the faded ones, though the chief couplings are given whole. In the model, parallel spins lie 0.98 meV per spin above this order, with the structure held.", "In the model this order is stable against every small turn, so no spiral, canting or other order lies lower.", "Moments this small change their size as they turn, which the model leaves out, so the temperatures may be wrong by a factor of two or more.", "The magnons are from linear spin-wave theory without anisotropy, and long waves travel at 20 km/s in the fastest direction. The long waves' speed in the slowest direction couldn't be settled. But the long waves depend too much on distant couplings for that to be given as a value. The higher magnons would be broadened by the electrons' spin flips. The model holds these small moments at a fixed size, so its magnons may be far off.", "The response is on a k-mesh of 432 points, with a smearing of 0.1 eV.", "A metal's distant couplings converge slowly. In our test on 142 metals of up to 16 atoms, by the force theorem, a k-mesh 1.5 times as fine, with the couplings faded out by 36 Å, changed the mean-field temperature by a median 1%. It changed those stiffnesses and magnon speeds that we would give as values by a median 3%, and one in ten by over 14%, and it reversed the order's stability against small turns in 9 of the metals.", "With all its spins parallel, the crystal lies 3.6 meV per spin above this order in r²SCAN, which is far more than in the model. The long magnons' speed rests on that energy, so the model's is doubtful.", "The remaining notes are on the crystal's structure and ground state.", "The magnetic order is undecided, since the lowest states are too close to rank with confidence. Only some starts reach its moments, and DFT often gives such a metal moments that the real one lacks, so this one's may not be real."]}, "run_times": {"this_property": ["r²SCAN single point (8 atoms, 72 k-points, spin-polarised, light settings): 16 s on 4 vCPUs (Intel Xeon).", "r²SCAN single point with exchange couplings (8 atoms, 432 k-points, spin-polarised): 13 min on 16 vCPUs (Intel Xeon).", "UppASD, classical Heisenberg Monte Carlo temperature scan with the model's ground state and spin waves (4 spins and 2,032 couplings per cell, supercells of some thousands of spins): 7.9 min on 2 vCPUs (Intel Xeon).", "Together these used 3.8 vCPU-hours."]}}